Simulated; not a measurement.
{"material": "amorphous Si₅₇Ca₂₄Ba₁₉ oxide", "nominal_atomic_percent": {"Ba": 7.39, "Ca": 9.34, "O": 61.09, "Si": 22.18}, "how_its_cells_were_made": "The learned potential PET-MAD-S 1.6 cooled 6 melts of about 99 atoms (starting temperature 3900 to 4300 K) at 85 to 95 K/ps, with its pressure corrected to DFT's, to 45% of their starting temperature, and then to 300 K in a few ps. VASP, in r²SCAN+rVV10 without spin, then relaxed each glass's atoms and volume at 0 K. Springs kept the hot anions from pairing. So fast a quench leaves more disorder than a real glass has, and the composition may really crystallise or unmix.", "cell": "Number 5 of 6. One cell's values scatter about the glass's.", "atoms_in_the_cell": {"Ba": 8, "Ca": 9, "O": 61, "Si": 22}, "structure": {"method": "A learned potential's quench, last relaxed in r²SCAN+rVV10 by our DFT code.", "cubic_cell_side_angstrom": 11.382, "positions_angstrom": {"Ba": [[7.45, 7.63, 1.49], [8.98, 11.04, 2.81], [3.89, 9.66, 3.21], [6.11, 2.43, 1.34], [0.49, 7.77, 8.22], [0.76, 0.05, 5.82], [5.88, 1.39, 8.52], [7.93, 6.73, 8.53]], "Ca": [[4.28, 8.77, 10.55], [9.69, 5.97, 4.68], [2.86, 4.06, 9.78], [9.44, 3.42, 7.07], [2.79, 2.35, 3.35], [0.21, 6.01, 0.92], [8.26, 10.99, 10.37], [6.17, 9.54, 6.53], [10.43, 3.09, 3.52]], "O": [[11.24, 1.36, 2.39], [0.9, 2.34, 4.7], [8.27, 2.12, 3.2], [0.58, 7.02, 4.49], [9.19, 7.53, 6.25], [0.16, 5.13, 3.0], [2.02, 1.21, 0.8], [1.44, 9.65, 4.2], [9.19, 4.26, 10.68], [0.47, 8.18, 2.2], [10.56, 2.84, 9.07], [3.84, 2.3, 5.56], [10.28, 8.95, 4.25], [4.1, 5.36, 0.09], [6.53, 2.08, 5.3], [9.55, 8.51, 9.44], [10.02, 10.0, 6.7], [1.78, 3.29, 6.97], [5.49, 9.26, 1.23], [2.11, 4.59, 4.64], [5.26, 5.74, 5.02], [9.62, 6.91, 0.26], [10.3, 5.39, 8.51], [7.8, 10.97, 7.91], [0.56, 4.62, 10.53], [4.45, 0.23, 0.88], [2.91, 0.91, 7.51], [6.08, 7.06, 10.8], [9.22, 9.52, 0.49], [7.12, 0.02, 1.17], [8.57, 3.91, 5.05], [0.45, 10.55, 1.17], [3.12, 11.2, 10.04], [3.55, 6.56, 6.79], [5.97, 10.56, 10.34], [4.66, 0.96, 3.58], [2.64, 9.0, 0.81], [1.16, 1.25, 9.26], [6.41, 3.93, 3.51], [2.98, 7.4, 9.21], [2.96, 6.87, 4.17], [3.88, 3.67, 2.08], [1.48, 10.2, 8.1], [3.95, 2.29, 10.7], [5.16, 0.05, 6.12], [5.2, 5.96, 2.39], [9.67, 1.19, 6.5], [10.09, 0.22, 8.89], [7.56, 6.29, 3.64], [7.7, 3.84, 8.47], [10.83, 1.18, 11.2], [7.94, 9.69, 5.03], [6.54, 4.43, 10.78], [4.83, 5.59, 9.01], [2.38, 5.83, 2.08], [11.05, 4.42, 5.76], [4.09, 3.19, 8.11], [7.64, 2.04, 10.45], [5.39, 8.03, 8.14], [0.26, 8.4, 11.04], [4.84, 8.35, 5.17]], "Si": [[1.62, 5.86, 3.67], [1.07, 3.71, 5.55], [5.1, 1.26, 5.1], [4.19, 6.96, 8.24], [7.49, 2.98, 4.32], [0.43, 8.49, 3.82], [1.07, 9.08, 0.92], [10.56, 4.4, 9.73], [9.26, 8.99, 5.59], [10.98, 1.38, 9.6], [2.17, 0.08, 8.72], [7.82, 3.59, 10.05], [4.14, 6.92, 5.29], [5.82, 10.68, 0.57], [6.16, 5.53, 3.7], [3.86, 5.21, 1.74], [0.45, 0.77, 1.06], [3.2, 2.48, 7.05], [5.44, 5.64, 10.53], [9.94, 8.36, 10.99], [3.36, 0.93, 11.26], [9.28, 11.32, 7.42]]}}, "density": {"method": "The volume that VASP's r²SCAN+rVV10 gave after the learned potential's quench.", "known_error": "It was 4% from the measured density (root mean square) in 45 oxide glasses and dense films.", "g_per_cm3": 3.44}, "thermal_conductivity": {"method": "Calculated by the harmonic theory of Allen and Feldman, in r²SCAN+rVV10 without spin, by our plane-wave PAW DFT code. That relaxed the cell's atoms again at its volume, to 0.003 eV/Å, and found its force constants by perturbation theory, at 500 eV and Γ. They were interpolated to 4×4×4 wavevectors, with the long-ranged forces of the Born charges. A mode's diffusivity sums its couplings to the others by the heat flux, and we gave that sum's delta function a Gaussian's standard deviation of 1.2 meV, which is four spacings of the lower half of the modes. The modes have Bose–Einstein statistics, and the structure is frozen at every temperature. Anharmonicity, the long free paths of sound waves, any electrons' heat and a film's interfaces are left out.", "known_error": "It usually reads low, and it failed its check on films. For about 55 bulk oxide glasses at room temperature, it gave a median 0.8 of the measured value, and 0.65 to 1.1 for eight in ten. About a quarter of those were measured as diffusivities, which we multiplied by our own heat capacities. For 19 oxide and nitride films the median was 0.8 too, but that range was 0.5 to 1.6, and it predicted the changes between one laboratory's films no better than assuming none. In–Zn and In–Ga–Zn oxides read 0.45 to 0.75, and no oxide of Hf or Zr could be checked. Other temperatures are nearly unchecked, and the cold values can be much lower still, as Si₃N₄'s was at 100 K.", "at_300_k_w_per_m_k": 0.627, "along_x_y_and_z_at_300_k_w_per_m_k": [0.647, 0.583, 0.651], "by_temperature_w_per_m_k": {"100 K": 0.356, "150 K": 0.466, "200 K": 0.538, "250 K": 0.589, "300 K": 0.627, "400 K": 0.678, "500 K": 0.709, "600 K": 0.729}}, "dielectric_response": {"method": "Perturbation theory in r²SCAN+rVV10 by our DFT code, on a shifted 2×2×2 mesh, with the ions' part from the harmonic modes at Γ. One soft mode can dominate that part in a cell.", "known_error": "These weren't themselves checked against measurements. In 356 oxide cells both constants were a median 2% above those of a method in VASP, whose static constant erred by about 25% against measured oxides. That one was 1.6 to 1.8 times too high for five of nine films with much La or Zr, and only 0.4 to 0.6 of the four highest measured constants, those of Nb₂O₅, SrTa₂O₆, LaLuO₃ and a bismuth borate.", "electronic_dielectric_constant": 2.7, "static_dielectric_constant": 8.88, "mean_born_charges_e": {"Ba": 2.61, "Ca": 2.36, "O": -1.8, "Si": 3.07}}, "run_times": ["r²SCAN+rVV10 relaxation, perturbation theory with a field and Allen–Feldman sums in our DFT code (100 atoms): 544 s on 16 vCPUs (AMD EPYC)."]}